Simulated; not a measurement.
{"formula": "Pb4(BO3)2(SO4)", "space_group": "P2_1/c", "property": "an insulator's band gap by Slater's half-occupation idea, a semilocal stand-in for GW", "method": {"name": "the DFT-1/2 method, starting from the crystal as relaxed in r²SCAN", "program": "VASP 6.6.1; Quantum ESPRESSO 7.5 for the free atoms' tabulated potentials", "run_in": "PBEsol-1/2", "in_general": "Ferreira, Marques and Teles's method (2008) adds to PBEsol the change in an atom's potential on losing half an electron, cut off to give the widest gap. It is self-consistent, without spin–orbit coupling. Against Tran and Blaha's measured gaps (2017), ours average 0.3 eV too wide for 32 semiconductors (at worst 1.0), and too narrow for five wide-gap oxides (0.5), seven wide-gap halides (1.0), and copper(I) oxide and halides (0.9). Quantum ESPRESSO's atomic code gives that change in the potential, and VASP the levels. Our own scripts trim the change, add it to the PAW data, choose the shells and radii, and find the band edges.", "caveats": ["Its base functional and its rule for d shells were kept here partly because the alternatives overshot measured gaps further, and this crystal may have been among those compared."]}, "structure": {"cell": {"a": 6.983, "b": 15.913, "c": 9.572, "beta": 109.64}, "sites": [["Pb", "4e", 0.0023, 0.1816, 0.4241], ["Pb", "4e", 0.138, 0.062, 0.7944], ["Pb", "4e", 0.35, 0.0682, 0.2014], ["Pb", "4e", 0.4535, 0.6718, 0.9118], ["B", "4e", 0.2044, 0.2447, 0.2267], ["B", "4e", 0.267, 0.5025, 1.0003], ["S", "4e", 0.289, 0.6326, 0.5109], ["O", "4e", 0.0594, 0.2015, 0.7439], ["O", "4e", 0.0925, 0.5961, 0.5051], ["O", "4e", 0.1819, 0.5095, 0.8475], ["O", "4e", 0.2316, 0.0676, 0.5736], ["O", "4e", 0.257, 0.2445, 0.1014], ["O", "4e", 0.2835, 0.1828, 0.3337], ["O", "4e", 0.2983, 0.7236, 0.5514], ["O", "4e", 0.3173, 0.624, 0.3649], ["O", "4e", 0.3904, 0.5667, 0.0764], ["O", "4e", 0.4569, 0.5898, 0.6287]], "relaxed_in": "r²SCAN", "starting_structure": "a measured one from the Crystallography Open Database"}, "values": {"band_gap_in_PBEsol-1/2_in_eV": 5.01, "excess_of_the_least_direct_gap_over_the_band_gap_in_PBEsol-1/2_in_eV": 0.09}, "notes_on_the_results": {"notes": ["Band gap in PBEsol-1/2, by VASP, on the structure that r²SCAN gave: 5.01 eV, indirect, from the zone-boundary point k = (0, 0.5, 0.5) to Γ. The least direct gap is 5.11 eV, at Γ. Here k is in the reciprocal axes of the conventional cell.", "In plain PBEsol, the valence top's projection on the atoms' orbitals is 72% O p and 22% Pb s. Pb 6s held at least a quarter of the top at a later stage, once another shell had been corrected. Half an electron was taken from each of O 2p and Pb 6s.", "The radii were scanned on a coarser k-mesh, where plain PBEsol gives a gap of 2.98 eV. Each shell was scanned with the other kept shells corrected. With O 2p's potential cut off at 1.27, 1.49 and 1.74 Å, the gap is 4.84, 5.01 and 4.85 eV, against 3.08 without it, so 1.49 Å was taken. With Pb 6s's potential cut off at 1.10, 1.29 and 1.51 Å, the gap is 4.95, 5.01 and 4.95 eV, against 4.70 without it, so 1.29 Å was taken.", "With the correction, the projection is 62% O p and 33% Pb s at the valence top, and 65% Pb p and 14% O s at the conduction bottom. Spin–orbit coupling, which is left out, would lower a bottom of Pb p and narrow the gap.", "Band gap in r²SCAN itself, by our DFT code in the ground state: 3.49 eV, indirect, from the zone-boundary point k = (0, 0.5, 0.5) to Γ."]}, "run_times": {"this_calculation": ["VASP, PBEsol-1/2 ground state and band-edge search, with the coarser runs that choose the correction (68 atoms, 12 k-points): 4.1 h on 16 vCPUs (AMD EPYC)."]}}